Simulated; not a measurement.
{"formula": "AgCu2AsS4", "space_group": "I-42m", "property": "point defect", "of": {"defect": "Sr on Ag's site"}, "method": {"name": "HSE06 supercell at one k-point, with the atoms held where r²SCAN left them after a search in PBEsol, and corrected for its size", "program": "VASP 6.6.1, with our DFT code for the band gap and the permittivities, and pydefect 0.10.1 for the correction", "known_error": "Twenty donors' levels were 0.13 eV from measured ones on average, but the eight deeper than 0.1 eV were 0.3 off and the worst 1.2."}, "notes": ["Charges from +1 to −1 were calculated, in a supercell of 48 atoms whose images lie 10.1 Å apart. There, at one mean-value k-point, away from Γ, VASP relaxed eight defect structures with PBEsol, and then, with r²SCAN, the best at each charge that the defect held. A relaxation stops, often at its first step in the second functional, once it is predicted to gain under 4 meV more in the first or 8 meV in the second, and that gain is counted. One that runs out of steps may have up to 50 meV left. The size correction (after Kumagai and Oba) uses a static permittivity of 12.1 to 13.4 by axis, from our DFT code's perturbation theory with r²SCAN. That functional gives this crystal a direct gap of only 0.41 eV, so the permittivity is a rough one, from a coarse k-mesh that avoids the points of high symmetry.", "Only the nearest neighbours are listed, so longer bonds may be left out.", "A shallow level's depth isn't the hybrid's own, since the model takes its mass and permittivity from the study in r²SCAN.", "The remaining notes are on the crystal's structure and ground state.", "r²SCAN puts Cu's and Ag's filled d levels too high, so such a compound's gap is typically 0.6 to 1.1 eV too narrow, and can close."], "caution": "Some of these results are doubtful; see the notes after them.", "values": {"host_band_gap_eV": 1.2, "stable_charges": [1, 0], "transition_levels": [{"charges": "+1/0", "above_valence_band_eV": 1.18, "below_conduction_band_eV": 0.01, "kind": "shallow donor"}]}, "structure": {"cell": {"a": 5.53, "c": 10.172}, "sites": [["Ag", "2a", 0, 0, 0], ["Cu", "4d", 0, 0.5, 0.25], ["As", "2b", 0, 0, 0.5], ["S", "8i", 0.2265, 0.2265, 0.3661]], "relaxed_in": "r²SCAN", "starting_structure": "a calculated one from the Alexandria database"}, "ground_state": {"method": "r²SCAN", "program": "our DFT code", "energy_above_hull_meV_per_atom": 21, "magnetic_order": "none"}, "notes_on_the_results": {"notes": ["VASP then ran HSE06 on two of the defect's structures and on the perfect cell, with the atoms held. Those are the states that were stable in r²SCAN or might become so, and the hybrid hasn't tested any other charge. The valence-band top is the perfect cell's highest level, moved by r²SCAN's step from its k-point to the true top, and the gap of 1.2 eV is HSE06's by our DFT code.", "As the Fermi level rises through the gap, the defect's charge goes from +1 to 0. (+1/0) is shallow: no deeper state of its electron was found, and a hydrogen-like model with a calculated band mass of 0.16 free-electron masses binds it by roughly 0.014 eV. No negative state was found to be stable in the gap.", "Counting from the valence-band top, the study from r²SCAN's energies, in the same gap, has (+1/0) shallow, about 0.014 eV from the conduction-band bottom by a hydrogen-like model.", "At a charge of +1, it has 4 S at 2.83 Å, where Ag had 4 S at 2.54 Å.", "In HSE06 some of the charge is in a band at a charge of 0, so that state is left out.", "At a charge of −1 the extra electrons spread widely from each of the search's usual starting structures that settled in PBEsol, whose conduction band lies too low. So three distorted starting structures were relaxed again at a k-point where that band lies 0.18 eV higher. None gave a settled structure with those electrons localised in the gap. A DX centre isn't ruled out.", "These further numbers aren't settled. A state at a charge of 0 isn't counted, since some of the charge is in a band. If it is counted, then by HSE06's own states, at +1 and 0, (+1/0) lies 0.30 eV inside the conduction band. The energy of so spread an electron depends on the cell. At its one k-point, the perfect crystal's lowest empty level lies 0.44 eV above the conduction-band bottom, and the electron gains up to 0.14 eV by exchange with itself."]}, "run_times": {"this_property": ["Our DFT code, r²SCAN single point (8 atoms, 75 k-points): 4 s on 4 vCPUs (AMD EPYC 9R45).", "Our DFT code, HSE06 single point with band energies (8 atoms, 5×5×5 k-mesh, bands at 1 k-point): 59 s on 16 vCPUs (AMD EPYC).", "Our DFT code, r²SCAN single point with band energies (8 atoms, 147 k-points, bands at 4 k-points): 10 s on 4 vCPUs (AMD EPYC).", "Our DFT code, r²SCAN DFPT permittivity and Born charges with their ground state (8 atoms, 75 k-points): 13 min on 4 vCPUs (Intel Xeon Platinum 8488C).", "Our DFT code, r²SCAN DFPT Γ-point phonons with their ground state (8 atoms, 75 k-points): 22 min on 4 vCPUs (Intel Xeon 6975P-C).", "pydefect, finite-size charge corrections, 8 runs: 2 s each on 4 vCPUs, summing to 16 s.", "Its runs, timed or not, include those on the perfect crystal, and the semilocal search for the defect's structures."]}}